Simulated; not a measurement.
{"what": "The passage of one Pb atom through monolayer 1T-SnS₂ with one S vacancy in the upper face.", "series": ["Metals through monolayer 1T-SnS₂ with one S vacancy in the upper face (the metal changes)", "Pb through openings in monolayer 1T-SnS₂ (the opening changes)", "Pb through sheets with one chalcogen vacancy in the upper face (the sheet changes)"], "method": "Plane-wave PAW DFT in our DFT code, with a smooth cutoff about 330 eV, Gaussian smearing of 0.01 eV, a dipole correction and a search for lower electronic states at each minimum and top. Structures, and every value that names no other method, are from r²SCAN+rVV10 on Γ alone, at its own lattice constant. The values of HSE06+rVV10, rev-vdW-DF2, RPBE are single points at those structures, and not their own minima or saddles. HSE06's rVV10 has our DFT code's own fitted damping. RPBE has no dispersion. Each value under energies includes the change that r²SCAN+rVV10 gave on a Γ-centred 3×3 k-mesh. The periodic cell is neutral, with one guest, and the sheet free-standing, with no substrate, metal film or field. Energies are static, with no zero-point or thermal terms, and with collinear spin and no spin–orbit coupling.", "search": "The learned potential PET-MAD-S 1.6 proposed the structures: it dropped the atom on up to ten spots of each face (or of one, where they're alike) and put it at 16 random places in the sheet, all within 2.7 Å of the defect's middle, and relaxed 14 ways through, of which 2 had their minima relaxed in DFT. The minima and tops given here were then relaxed in r²SCAN+rVV10, with every atom free and the cell fixed, the tops by a climbing elastic band. The atom was also dropped into the widest channel in r²SCAN+rVV10 itself. The path is the lowest over all those hops, which may be joined through copies by symmetry. Hops that looked far lower than the highest weren't climbed. No path was tried on which the atom stays behind in place of one of the sheet's, so a lower route may exist. The landings and the path were chosen on the coarser k-mesh. In choosing the deepest minimum, three more within 0.15 eV of the lowest were also compared on the finer one.", "lab_check": "The barriers are unchecked, as we found no measured one for a metal's passage through a known opening. Against related measurements, mostly on supported sheets or bulk crystals, r²SCAN+rVV10 missed two of our marks. Taking a top under the free atom's energy plus 0.3 eV as passable, it gave 4 of 5 reported outcomes (3 of them inferred with DFT's help), but not the only one that was blocked, Au at bilayer silica. For K on graphene it gave a binding 46% (0.46 eV) stronger, and a height just over 7% lower, than those on graphite, against marks of 25% and 7%. It met our marks on 6 bond lengths in graphene's holes (1.2% off on average; 4 are EXAFS fits of N-doped carbon powders) and on adatoms' sites and magnetism (5 of 6 right, but not Co's site).", "known_errors": "The search can miss a lower path or minimum. A second one, with other random starts and twice the effort, moved 5 of 58 random cases' barriers by over 0.1 eV: one down by 0.4 eV (53%), and four up by 8 to 14%. Another learned potential led DFT to a barrier over 0.1 eV lower in 2 of 27 (by 4 to 5%), and to such a deeper minimum in 1 of 28 (by 7% of its binding). Cells about twice as large moved 10 barriers by 0.05 eV on average (1.5% of their mean, but 45% of the smallest), and their binding energies by up to 7%, though the cases that depend most on the k-mesh weren't among them. In 4 cases VASP, on the same structures, differed by up to 0.02 eV in the barrier (at most 8%) and up to 0.13 eV in the binding energy (29% of that one).", "definitions": "A minimum counts if the guest has pulled none of the sheet's atoms from its place and lies within 3.5 Å of the defect's axis, or else only where no other was found. A landing is the lowest such one that an atom dropped from that side relaxed into, which can lie within the sheet, or at which the proposed paths stopped at over 2.0 Å from the middle on that side, if the way from there has the same top. A barrier is the path's top over that landing, so it leaves out the energy to get away again afterwards. The binding energy is the free atom's and the empty sheet's, less that of the deepest minimum that counts, which needn't lie on the path. A height is over the sheet's middle plane, as that lies about the atom. The solid metal is fcc Pb. An atom is out of its place if it has lost over half of its bonds or, except at a landing, if the guest has taken its site. Such exchanges weren't searched for, and can lie much deeper.", "empty_sheet": {"cell": "Sn16S31", "unstrained_lattice_constant_A": 3.655, "faces_are_alike": false, "widest_straight_channel_radius_to_the_nuclei_A": 1.97, "cell_moment_muB": {"r²SCAN+rVV10": 0.0, "HSE06+rVV10": 0.0, "rev-vdW-DF2": 0.0, "RPBE": 0.0}, "highest_filled_and_lowest_empty_level_from_the_upper_vacuum_eV": {"r²SCAN+rVV10": [-6.21, -5.1], "HSE06+rVV10": [-6.47, -4.92]}, "about": "This is the lowest form that was found from starts near the plain cut. One whose atoms have hopped to other sites could be lower.", "largest_move_as_the_opening_relaxed_A": 0.54}, "free_atom_moment_muB": {"r²SCAN+rVV10": 2.0, "HSE06+rVV10": 2.0, "rev-vdW-DF2": 2.0, "RPBE": 2.0}, "energies": {"barrier_from_above_eV": {"r²SCAN+rVV10": 1.95, "HSE06+rVV10": 2.05, "rev-vdW-DF2": 1.57, "RPBE": 0.9}, "barrier_from_below_eV": {"r²SCAN+rVV10": 1.89, "HSE06+rVV10": 1.98, "rev-vdW-DF2": 1.65, "RPBE": 0.97}, "binding_energy_eV": {"r²SCAN+rVV10": 3.27, "HSE06+rVV10": 3.39, "rev-vdW-DF2": 3.39, "RPBE": 2.64}, "top_over_the_free_atom_eV": {"r²SCAN+rVV10": -1.32, "HSE06+rVV10": -1.34, "rev-vdW-DF2": -1.82, "RPBE": -1.75}, "deepest_minimum_over_the_solid_metal_eV": {"r²SCAN+rVV10": -0.17}, "top_over_the_solid_metal_eV": {"r²SCAN+rVV10": 1.78}, "deepest_minimum_over_an_adatom_on_the_perfect_sheet_eV": {"r²SCAN+rVV10": -1.04, "HSE06+rVV10": -1.2, "rev-vdW-DF2": -0.74, "RPBE": -0.8}, "top_over_an_adatom_on_the_perfect_sheet_eV": {"r²SCAN+rVV10": 0.91, "HSE06+rVV10": 0.85, "rev-vdW-DF2": 0.83, "RPBE": 0.09}}, "rates": {"about": "log₁₀ of the passages a second of an atom at the upper landing, by Arrhenius's law with an assumed, and not calculated, attempt frequency of 10¹³ per second. It leaves out getting away on the far side, and the atom's leaving by easier ways.", "at_100_C": {"r²SCAN+rVV10": -13.3, "HSE06+rVV10": -14.7, "rev-vdW-DF2": -8.2, "RPBE": 0.8, "spread_in_decades": 15.5}, "at_400_C": {"r²SCAN+rVV10": -1.6, "HSE06+rVV10": -2.3, "rev-vdW-DF2": 1.2, "RPBE": 6.3, "spread_in_decades": 8.6}}, "landing_from_above": {"nearest_neighbours_A": {"S": [2.72, 2.74], "Sn": [2.92]}, "guest_hirshfeld_moment_muB": 0.0, "guest_bader_charge_e": 0.79, "sheet_bonds_opened": ["S–Sn from 2.70 to 3.39 Å", "S–Sn from 2.70 to 3.35 Å"], "sheet_bonds_made": ["S–Sn from 2.90 to 2.43 Å"], "largest_move_of_a_sheet_atom_A": 1.13, "cell_moment_muB": {"r²SCAN+rVV10": 0.0, "HSE06+rVV10": 0.0, "rev-vdW-DF2": 0.0, "RPBE": 0.0}, "highest_filled_and_lowest_empty_level_from_the_upper_vacuum_eV": {"r²SCAN+rVV10": [-5.73, -4.82], "HSE06+rVV10": [-5.93, -4.64]}}, "landing_from_below": {"height_A": -3.39, "nearest_neighbours_A": {"S": [2.6, 2.71, 2.76]}, "guest_hirshfeld_moment_muB": 0.0, "guest_bader_charge_e": 1.05, "largest_move_of_a_sheet_atom_A": 0.7, "cell_moment_muB": {"r²SCAN+rVV10": 0.0, "HSE06+rVV10": 0.0, "rev-vdW-DF2": 0.0, "RPBE": 0.0}, "highest_filled_and_lowest_empty_level_from_the_upper_vacuum_eV": {"r²SCAN+rVV10": [-5.83, -5.11], "HSE06+rVV10": [-6.02, -4.94]}}, "top_of_the_path": {"height_A": -3.4, "nearest_neighbours_A": {"S": [2.51, 2.73]}, "guest_hirshfeld_moment_muB": 0.0, "guest_bader_charge_e": 1.02, "sheet_bonds_opened": ["S–Sn from 2.54 to 4.61 Å", "S–Sn from 2.57 to 5.35 Å", "S–Sn from 2.54 to 5.79 Å"], "largest_move_of_a_sheet_atom_A": 3.31, "cell_moment_muB": {"r²SCAN+rVV10": 0.0, "HSE06+rVV10": 0.0, "rev-vdW-DF2": 0.0, "RPBE": 0.0}, "highest_filled_and_lowest_empty_level_from_the_upper_vacuum_eV": {"r²SCAN+rVV10": [-6.54, -5.1], "HSE06+rVV10": [-6.89, -4.93]}, "energy_of_bending_the_sheet_alone_eV": 4.29}, "path": {"about": "From above to below, in r²SCAN+rVV10, without the finer mesh. Energies count from the landing from above, and the images' include the smearing's entropy.", "steps": [{"minimum_eV": 0.0, "nearest_neighbours_A": {"S": [2.72, 2.74], "Sn": [2.92]}}, {"hop": "not climbed, as it looked far lower than the highest"}, {"minimum_eV": 0.0, "nearest_neighbours_A": {"S": [2.72, 2.74], "Sn": [2.91]}}, {"hop": "climbed", "top_eV": 1.19, "images_height_A": [2.63, 2.55, 2.81, 2.27, 1.73, 0.95], "images_eV": [0.0, 0.31, 1.19, 0.36, 0.09, 0.35], "images_cell_moment_muB": [0.0, 0.0, 0.0, 0.0, 0.0, 2.0], "its_dips_relaxed": [{"minimum_eV": 0.01, "height_A": 1.62, "nearest_neighbours_A": {"S": [2.66, 2.73, 2.86]}}]}, {"minimum_eV": 0.35, "height_A": 0.95, "nearest_neighbours_A": {"S": [2.71, 2.71]}}, {"hop": "climbed", "top_eV": 0.39, "images_height_A": [0.95, 0.99, 0.86, 0.64, 0.68, 0.65, 0.63, 0.58, 0.43], "images_eV": [0.35, 0.39, 0.08, 0.02, 0.27, 0.03, 0.11, 0.16, -0.05], "images_cell_moment_muB": [2.0, 0.0, 0.0, 0.0, 0.0, 0.0, 0.0, 0.0, 0.0], "its_dips_relaxed": [{"minimum_eV": 0.01, "height_A": 0.64, "nearest_neighbours_A": {"S": [2.73, 2.75, 2.92]}}, {"minimum_eV": 0.01, "height_A": 0.65, "nearest_neighbours_A": {"S": [2.73, 2.75, 2.92]}}]}, {"minimum_eV": -0.05, "height_A": 0.43, "nearest_neighbours_A": {"S": [2.79, 2.82, 2.84, 2.94, 2.94], "Sn": [3.35]}}, {"hop": "climbed", "images_height_A": [0.43, -0.41, -1.71, -1.97, -1.85, -3.4, -3.46, -3.26, -3.27], "images_eV": [-0.05, 0.66, 0.86, 0.91, 1.01, 1.76, 1.41, 1.38, 1.29], "images_cell_moment_muB": [0, 0, 0, 0, 0, 0, 0, 0, 0]}, {"minimum_eV": 1.29, "height_A": -3.27, "nearest_neighbours_A": {"S": [2.64, 2.7, 2.79]}}, {"hop": "climbed", "top_eV": 1.45, "images_height_A": [-3.27, -3.26, -3.21, -3.26, -3.14, -3.22, -3.38, -3.46, -3.39], "images_eV": [1.29, 1.45, 1.33, 1.34, 0.15, 0.31, 0.41, 0.16, 0.02], "images_cell_moment_muB": [0, 0, 0, 0, 0, 0, 0, 0, 0], "its_dips_relaxed": [{"minimum_eV": 0.06, "height_A": -3.13, "nearest_neighbours_A": {"S": [2.58, 2.74, 2.74]}}]}, {"minimum_eV": 0.02, "height_A": -3.39, "nearest_neighbours_A": {"S": [2.6, 2.71, 2.76]}}], "crosses_this_far_from_the_axis_A": 1.8, "higher_paths_tops_eV": [2.24]}, "structures": {"about": "Cartesian positions in Å, from r²SCAN+rVV10, of the guest and of 24 of the sheet's atoms about its way.", "cell": [[14.62, 0.0, 0.0], [-7.31, 12.662, 0.0], [0.0, 0.0, 17.0]], "empty": ["Sn -1.66 0.96 0.51", "S -1.89 -1.12 -1.50", "Sn -3.61 4.19 0.14", "S -1.78 3.39 1.67", "S -3.45 1.99 -1.14", "Sn -0.08 -2.30 -0.35", "S 1.70 -3.05 1.30", "S 0.00 -4.39 -1.63", "Sn 1.95 1.22 -0.35", "S 3.49 0.05 1.30", "S 1.73 -1.00 -1.58", "Sn -0.02 4.22 0.03", "S 1.86 3.09 1.40", "S 0.03 2.20 -1.50", "S -1.86 5.27 -1.41", "Sn 3.62 -2.09 -0.10", "Sn 3.67 4.26 -0.01", "S 3.81 2.20 -1.63", "S 1.82 5.29 -1.45", "Sn -5.43 1.03 0.14", "S -3.83 -0.15 1.67", "S -5.50 -1.03 -1.41", "Sn -3.67 -2.10 0.03", "S -1.75 -3.16 1.40"], "landing_from_above": ["Pb -1.39 0.81 2.28", "Sn -1.71 0.92 -0.62", "S -2.02 -1.26 -1.66", "Sn -3.66 4.23 0.09", "S -1.77 3.44 1.63", "S -3.71 2.15 -1.44", "Sn -0.03 -2.00 0.31", "S 2.00 -3.17 1.61", "S 0.00 -4.10 -1.24", "Sn 2.05 1.13 -0.50", "S 3.56 0.08 1.32", "S 1.89 -1.05 -1.59", "Sn -0.01 4.23 -0.05", "S 1.75 2.93 1.25", "S 0.10 2.20 -1.79", "S -1.86 5.27 -1.44", "Sn 3.64 -2.11 -0.01", "Sn 3.69 4.26 -0.08", "S 3.87 2.23 -1.69", "S 1.82 5.26 -1.50", "Sn -5.48 1.04 0.10", "S -3.88 -0.15 1.70", "S -5.49 -1.05 -1.38", "Sn -3.67 -2.16 0.06", "S -2.02 -3.27 1.64"], "landing_from_below": ["Pb -1.96 0.90 -3.08", "Sn -1.72 0.94 0.57", "S -1.95 -1.20 -1.54", "Sn -3.63 4.28 0.14", "S -1.76 3.38 1.60", "S -3.53 2.03 -1.18", "Sn 0.01 -2.00 0.28", "S 2.04 -3.20 1.56", "S 0.01 -4.12 -1.30", "Sn 2.02 1.11 -0.55", "S 3.53 0.08 1.26", "S 1.90 -1.05 -1.66", "Sn -0.03 4.24 -0.05", "S 1.78 2.96 1.19", "S 0.07 2.19 -1.73", "S -1.87 5.26 -1.47", "Sn 3.63 -2.11 -0.08", "Sn 3.68 4.26 -0.13", "S 3.86 2.22 -1.74", "S 1.80 5.29 -1.54", "Sn -5.53 1.00 0.15", "S -3.85 -0.12 1.66", "S -5.49 -1.04 -1.41", "Sn -3.72 -2.14 0.08", "S -2.03 -3.26 1.59"], "top_of_the_path": ["Pb -0.16 0.37 -3.35", "Sn -1.72 1.08 0.68", "S -2.05 -1.15 -1.42", "Sn -3.72 4.24 0.35", "S -1.95 3.43 1.96", "S -3.47 2.08 -1.00", "Sn -0.15 -2.31 -0.42", "S 1.61 -2.94 1.27", "S -0.11 -4.47 -1.57", "Sn 3.34 0.52 -3.28", "S 3.54 0.05 1.31", "S 1.60 -1.08 -1.85", "Sn -0.09 4.45 0.57", "S 1.59 2.87 1.20", "S 1.58 1.88 -4.34", "S -1.83 5.23 -1.11", "Sn 3.64 -2.00 0.02", "Sn 3.44 4.16 0.09", "S 4.03 2.30 -1.66", "S 1.63 5.34 -1.25", "Sn -5.48 1.07 0.28", "S -3.75 -0.06 1.80", "S -5.50 -1.03 -1.24", "Sn -3.72 -2.11 0.22", "S -1.75 -3.15 1.46"]}, "run_times": ["relaxation with r²SCAN+rVV10 in our DFT code (3 atoms): 7 s on 8 vCPUs (AMD EPYC).", "starting structures, relaxed by the learned potential PET-MAD-S 1.6 (47 atoms): 28 s on 4 vCPUs (AMD EPYC).", "r²SCAN+rVV10 relaxations in our DFT code, with searches for lower electronic states, 34 runs (47 to 48 atoms): 24 to 383 s each on 16 vCPUs (AMD EPYC, Intel Xeon).", "a search for resting places and paths, by the learned potential PET-MAD-S 1.6 (48 atoms): 862 s on 8 vCPUs (AMD EPYC).", "r²SCAN+rVV10 climbing elastic band in our DFT code, with a search for lower electronic states at its top, 6 runs (48 atoms): 232 to 854 s each on 16 vCPUs (AMD EPYC, AMD EPYC 9755, Intel Xeon).", "single points in our DFT code, with searches for lower electronic states, by r²SCAN+rVV10, rev-vdW-DF2, RPBE, 8 runs (1 to 48 atoms): 94 to 349 s each on 16 vCPUs (AMD EPYC, AMD EPYC 9755, Intel Xeon, Intel Xeon 6975P-C).", "HSE06+rVV10 single point in our DFT code, started from r²SCAN+rVV10's, with searches for lower electronic states, 3 runs (48 atoms): 16 to 19 s each on one H100.", "single points in our DFT code, with searches for lower electronic states, by r²SCAN+rVV10 (47 atoms): 162 s on 16 vCPUs (Intel Xeon).", "HSE06+rVV10 single point in our DFT code, started from r²SCAN+rVV10's, with searches for lower electronic states, 2 runs (1 to 47 atoms): 17 to 18 s each on one H200.", "r²SCAN+rVV10 relaxation of the solid metal in our DFT code (1 atoms): 10 s on 8 vCPUs (AMD EPYC)."]}